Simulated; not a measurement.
{"formula": "BaVO3", "space_group": "Pm-3m", "property": "core-level shift in X-ray photoemission", "of": {"line": "V 2p", "reference": "vanadium, in space group 229"}, "method": {"name": "r²SCAN without a U or spin–orbit coupling, with a core electron lifted to the Fermi level on one atom in a supercell of 40 atoms, and the valence electrons relaxed (ΔSCF). Our own script subtracts the reference crystal's result", "program": "VASP 6.6.1", "known_error": "Our only tests on magnets were ten lines of Fe, Co, Ni, NiO, Co₃Sn₂S₂, CuBi₂O₄ and VN (to which r²SCAN gives moments), of which divalent Cu's lay 1.5 eV below the measured one, and the others from 0.7 below to 0.4 above, while in ionic oxides without moments most lines were about 1 eV too high."}, "notes": ["A positive shift is a higher binding energy than the reference's. The initial-state part is from the level's depth in the ground state, and the screening part is positive where the hole is screened less well than in the reference. Satellites, vibrations and surfaces are left out.", "The level's depth is from the crystal's own cell, and the screening part from two runs of the supercell with the same settings, with the hole and without. There the hole's atom is a species of its own, and the others may have softer PAW files.", "The reference was calculated at its measured structure.", "The remaining notes are on the crystal's structure and ground state.", "A real form can lie above another if it is made at high pressure or temperature. DFT can also misrank two forms, as r²SCAN puts rutile above anatase, and hcp Co above bcc.", "r²SCAN+U can choose the wrong magnetic order, or give one to a crystal that really has none.", "A U can give moments to a compound with one d electron that really has none, as it does the metal SrVO₃, and VO₂, whose ions really pair."], "caution": "Some of these results are doubtful; see the notes after them.", "values": {"binding_energy_shift_eV": null, "counted_from": "the Fermi level", "reference_counted_from": "the Fermi level"}, "structure": {"cell": {"a": 3.939}, "sites": [["Ba", "1a", 0, 0, 0], ["V", "1b", 0.5, 0.5, 0.5], ["O", "3c", 0, 0.5, 0.5]], "relaxed_in": "r²SCAN+U (U = 1 eV on V)", "starting_structure": "a calculated one from the Materials Project"}, "ground_state": {"method": "r²SCAN+U", "program": "our DFT code", "energy_above_hull_meV_per_atom": 95, "magnetic_order": "ferromagnetic"}, "notes_on_the_results": {"notes": ["With the hole, its atom's moment went from 0.9 to −2.3 μB, which is more than an electron that screens it could do. The electrons have probably ended in another spin state, so these numbers aren't counted as this crystal's values.", "These are the figures that aren't counted. V: 512.98 eV, which is 0.88 higher than in vanadium: +2.40 from the level's depth in the ground state, and −1.52 from the screening of the hole.", "The spins were started in the crystal's ferromagnetic order, but without its U. The reference, vanadium, is calculated with no moments allowed, so any shift includes what the moments themselves do. The calculated moment on V, if it is real, would split the line into a multiplet. That is left out, since the level is averaged over both spins, so a spectrum's tallest peak may lie elsewhere.", "The remaining notes are on the crystal's structure and ground state.", "Another structure of this formula, one from the Materials Project in space group C2, lies 29 meV per atom below the crystal.", "The lowest calculated mixture of competing phases rests on the fitted energy of V, with which that metal's compounds are usually off by 0.1 eV for each of its atoms, and seldom by over 0.3. Alloys and other metal-rich compounds of V are left out in r²SCAN+U, and one of them might lower the mixture.", "The V ions lie on a symmetry axis and, by a rough count from the net moment, may have their d level partly filled, and no run started from a Jahn–Teller distortion that alternates from ion to ion. So r²SCAN+U could have missed a gap that needs such a distortion, or an order of the orbitals or charges.", "The crystal comes out as a metal with its U, which suits insulators: a U favours moments, and an order of charges or orbitals that would open a gap can be missed."]}, "run_times": {"this_property": ["VASP, r²SCAN ground state with its core levels, 2 runs: 14 s (1 atom, 25×25×25 k-mesh) and 38 s (5 atoms, 1,458 k-points, spin-polarised) on 16 vCPUs (AMD EPYC).", "VASP, r²SCAN ΔSCF core-level binding energy from a ground state and a core-hole run, 2 runs: 2.9 min (27 atoms, 4×4×4 k-mesh) and 11 min (40 atoms, 54 k-points, spin-polarised) on 16 vCPUs (AMD EPYC).", "Together these used 4.0 vCPU-hours.", "Its runs, timed or not, include those on its reference."]}}